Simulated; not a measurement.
{"formula": "Hf3TaN", "space_group": "Pmn2_1", "property": "electric field gradients and quadrupole couplings", "method": {"name": "r²SCAN", "program": "dft", "known_error": "In our tests on 74 crystals, 83 quadrupole couplings of various elements lay typically 10% from the measured ones, and within 25% four times in five, though small ones can be far off."}, "notes": ["The gradients are for atoms at rest. Vzz is the tensor's principal value of largest size. A coupling is the size of eQVzz/h, for the isotope's tabulated quadrupole moment Q (Stone, IAEA, INDC(NDS)-0833, 2021). A site's number counts its element's sites in the structure's order.", "Spin–orbit coupling is left out, which can move the gradients at and beside Hf and Ta. In our tests it moved some heavy elements' by next to nothing, and Bi's in Bi₂Se₃ by over half."], "caution": "Some of these results are doubtful; see the notes after them.", "structure": {"cell": {"a": 6.399, "b": 5.421, "c": 5.066}, "sites": [["Hf", "2a", 0, 0.168, 0], ["Hf", "4b", 0.2487, 0.6659, 0.0023], ["Ta", "2a", 0, 0.8189, 0.4902], ["N", "2a", 0, 0.5036, 0.7482]], "relaxed_in": "r²SCAN", "starting_structure": "a calculated one from the Alexandria database"}, "values": {"sites": {"Hf1": {"Vzz_1e21_V_per_m2": -17.1, "asymmetry": 0.22, "isotope": "177Hf", "quadrupole_coupling_size_MHz": 1390, "highest_NQR_line_MHz": 296}, "Hf2": {"Vzz_1e21_V_per_m2": -16.5, "asymmetry": 0.43, "isotope": "177Hf", "quadrupole_coupling_size_MHz": 1343, "highest_NQR_line_MHz": 282}, "Ta": {"Vzz_1e21_V_per_m2": -18.6, "asymmetry": 0.06, "isotope": "181Ta", "quadrupole_coupling_size_MHz": 1424, "highest_NQR_line_MHz": 305}, "N": {"Vzz_1e21_V_per_m2": -0.22, "asymmetry": 0.6, "Vzz_axis": "at 58° to its shortest bond (to Ta)", "isotope": "14N", "quadrupole_coupling_size_MHz": 0.107, "highest_NQR_line_MHz": 0.096}}}, "ground_state": {"method": "r²SCAN", "program": "dft", "energy_above_hull_meV_per_atom": 93, "magnetic_order": "none"}, "notes_on_the_results": {"notes": ["By Löwdin's projections, N's p orbital along the axis of Vzz holds 1.41 electrons, and the two across it 1.40 each on average. These counts move charge from anions to cations, so they compare only between sites with like neighbours, and to about 0.03 electron. In our tests an imbalance of under 0.2 electron followed the gradient poorly.", "At Hf1, Hf2 and Ta, a coarser mesh of k-points may change the gradient by up to a quarter, or by 0.04 × 10²¹ V/m² where it is small."]}, "run_times": {"this_property": ["r²SCAN single point with electric field gradients, 2 runs (10 atoms): 33 s (1,008 k-points) and 53 s (2,178 k-points) on 16 vCPUs (AMD EPYC).", "r²SCAN single point (10 atoms, 504 k-points): 94 s on 4 vCPUs (AMD EPYC).", "Together these used 29 vCPU-minutes."]}}